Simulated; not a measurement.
{"formula": "BaCa2Al2Ge2", "space_group": "Immm", "property": "Bader charges", "method": {"name": "r²SCAN, with Bader's analysis of the density", "program": "our DFT code", "known_error": "In our tests on over 100 crystals, our DFT code's and VASP's mean charges of an element differed by 0.01 e in the median, and by about 0.3 e at most, in perchlorates, where our DFT code's match a calculation with all the electrons."}, "notes": ["A Bader charge is not an oxidation state: in a salt it's usually smaller, and in an alloy it also counts how the atoms share the space.", "Our own script averages the atoms' charges, and gives any maximum of the density on a bond between two like atoms of a non-metal or metalloid to those atoms.", "Electrons between the atoms, as in an electride, count as an atom's unless the density has a maximum there."], "structure": {"cell": {"a": 4.223, "b": 4.84, "c": 18.661}, "sites": [["Ba", "2a", 0, 0, 0], ["Ca", "4j", 0.5, 0, 0.1875], ["Al", "4i", 0, 0, 0.4285], ["Ge", "4j", 0.5, 0, 0.3522]], "relaxed_in": "r²SCAN", "starting_structure": "a calculated one from the Open Quantum Materials Database"}, "values": {"mean_charges_e": {"Ba": 1.11, "Ca": 1.38, "Al": 0.35, "Ge": -2.29}, "mean_basin_volumes_Å3": {"Ba": 27.8, "Ca": 16.4, "Al": 20.7, "Ge": 44.3}}, "ground_state": {"method": "r²SCAN", "program": "our DFT code", "energy_above_hull_meV_per_atom": 11, "magnetic_order": "none"}, "run_times": {"this_property": ["Our DFT code, r²SCAN single point with Bader charges (7 atoms, 480 k-points): 22 s on 4 vCPUs (AMD EPYC)."]}}